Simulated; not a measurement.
{"material": "amorphous SiO₂/largely crystalline HfO₂ with an oxide layer of 75% Li and 25% Sc", "family": "dipole layers between amorphous silica and largely crystalline hafnia", "design": {"dopant": "Li", "codopant": "Sc", "share": 25}, "added_cations_1e14_per_cm2": {"Li": 5.44, "Sc": 1.81}, "method": "Learned potentials made this structure. NEP89 quenched the two films, and PET-MAD relaxed them, and then, with every mass set to 25 u, melted the middle of the stack at 5000 K, held it at 3200 K for 4.5 ps, cooled it to 1400 K in 9 ps and then to 100 K, and relaxed it. r²SCAN at 500 eV (PAW, Γ point, dipole correction) then relaxed it for up to 12 steps, towards 0.12 eV/Å. Atoms tagged 0 stayed where the potentials put them, and those tagged 2 moved as one body. The undoped stacks' and crystalline oxides' values were calculated beforehand in the DFT code, with the same PAW files. A threshold shift is the vacuum step of a blank, which is the same stack with a layer of HfO₂, less this stack's.", "check_against_measurements": "This method missed its check: for six elements, differences between mean shifts were 0.32 V off, where 0.25 was allowed and predicting no change gives 0.44. That supports a large change's direction, and not its size. The other quantities are unchecked. No measured shift was compared for Li. Measured with Sc alone, in other stacks: −0.05 V for a whole film of its oxide, with fixed charge taken out (Adachi et al., ECS Transactions 11(4), 157, 2007).", "limits": "There is no silicon channel, gate metal or fixed charge, and the layer was put at the interface by hand. The potentials have no explicit long-range electrostatics. PET-MAD's energies favour large dipoles more than r²SCAN's do, so it probably exaggerates differences between layers. The slab's free faces can set its gap. The melt's height is fixed by an assumed volume for each oxide, which the added thickness mostly repeats.", "note": "This is one small glass. Its step scatters from glass to glass by 0.6 to 1.2 V, depending on the layer, so only the mean of many is a prediction. A state's shares are as the DFT code divides it among the atoms, and another division would give other shares.", "zero_of_the_shifts": "The blank only adds HfO₂ to HfO₂, which should shift nothing, yet its vacuum step lies 0.26 ± 0.05 V from that of the stack with no layer, for an unknown cause. So the zero of these shifts is unsure by about that much, and those from the blank were mostly more negative than the measured ones.", "threshold_shift_of_all_cells_V": {"mean": -0.676, "standard_error": 0.066, "cells": 127, "mean_from_the_stack_with_no_layer": -0.414}, "r2SCAN": {"vacuum_step_hafnia_less_silica_eV": 0.7, "slab_gap_eV": 3.227, "highest_filled_state_shares": {"O": 0.95, "Si": 0.01, "Hf": 0.02, "Li": 0.0, "Sc": 0.01}, "lowest_empty_state_shares": {"O": 0.63, "Si": 0.33, "Hf": 0.0, "Li": 0.04, "Sc": 0.0}, "threshold_shift_V": -2.605, "largest_force_left_eV_per_angstrom": 0.067, "dopants": {"Li": {"effective_coordination_number": 2.88, "oxygen_bond_angstrom": 1.95, "share_of_its_oxygens_on_Si": 0.67, "share_of_its_oxygens_on_Hf": 0.56}, "Sc": {"effective_coordination_number": 5.11, "oxygen_bond_angstrom": 2.099, "share_of_its_oxygens_on_Si": 0.5, "share_of_its_oxygens_on_Hf": 0.7}}, "Si_O_Si_bridges": 42, "oxygens_on_one_Si": 13, "O_O_bonds": 0}, "structure_from_the_learned_potentials": {"cell_angstrom": [10.5, 10.5, 28.0], "elements": "O O O O O Si O Si O O O O Si O Si O Si O Si O O O O Si O Si Si Si O Si O O O Si O Si Si O Si Si O O Si O O Si O Si O O O O O O O Si Si O O O O Si O O O O O O Si O O Si O Hf O O O O Hf Hf O O Hf O O Hf O O Hf O Hf O O O O O Hf O Hf O O O O O O O Hf O O O Hf Hf Hf O O Hf O Hf Hf O O O Hf Hf Hf O O O O O O Hf Hf Hf O O Hf O O O O O O Hf Li Li Li O O Li O O Li Li Sc O O Sc", "tags": "00010111010101100110000000010110111000000010110111001100010111111011110112222121121122112121222212112222122121122112121222111122211211121111121211111111111111", "positions_angstrom": [[1.98, 3.914, 8.142], [7.871, 2.614, 8.259], [5.545, 5.747, 6.764], [5.598, 8.519, 10.716], [4.013, 0.08, 6.183], [3.867, 0.489, 15.934], [3.567, 4.764, 10.661], [2.882, 6.146, 10.176], [9.98, 6.447, 5.382], [6.822, 3.551, 12.398], [4.756, 4.007, 8.531], [5.54, 0.448, 11.621], [0.583, 4.335, 8.871], [6.862, 8.978, 12.975], [2.752, 8.7, 11.998], [0.914, 9.46, 9.121], [7.845, 2.907, 6.644], [0.068, 2.313, 12.752], [1.871, 0.088, 9.779], [8.814, 4.104, 6.123], [8.344, 1.584, 5.809], [6.611, 7.559, 8.441], [1.002, 4.284, 5.728], [5.262, 9.753, 6.8], [1.362, 9.98, 6.607], [8.335, 0.04, 6.331], [10.143, 5.045, 6.222], [10.075, 1.198, 11.734], [5.351, 8.254, 6.176], [3.513, 2.749, 14.251], [0.902, 0.978, 10.683], [2.798, 0.661, 8.435], [8.823, 1.645, 10.683], [5.578, 9.393, 12.117], [6.703, 1.531, 13.513], [9.176, 7.733, 6.02], [5.084, 4.227, 6.962], [10.095, 8.07, 7.317], [2.203, 3.553, 6.554], [0.196, 9.522, 7.672], [6.27, 3.27, 6.394], [4.989, 9.603, 8.387], [5.761, 2.081, 12.246], [9.394, 0.018, 7.586], [9.401, 10.418, 12.458], [4.957, 4.099, 10.114], [2.123, 1.965, 6.249], [0.172, 7.638, 12.792], [4.141, 8.933, 12.836], [9.246, 4.334, 14.584], [6.756, 10.362, 6.671], [8.835, 9.25, 5.402], [2.717, 7.173, 11.405], [0.782, 6.261, 13.445], [10.26, 2.956, 9.044], [2.582, 0.539, 6.836], [6.294, 7.138, 6.893], [2.895, 9.785, 10.754], [7.734, 7.048, 6.212], [4.504, 3.535, 15.26], [8.446, 4.259, 10.404], [7.32, 4.844, 11.5], [6.076, 5.189, 10.492], [3.685, 1.216, 17.338], [5.36, 2.597, 10.593], [10.331, 5.324, 7.824], [1.309, 5.614, 9.799], [3.929, 7.055, 9.173], [8.737, 2.851, 9.639], [4.321, 2.539, 12.855], [3.7, 4.014, 6.145], [5.229, 8.123, 9.223], [1.847, 2.155, 19.026], [1.935, 7.275, 21.091], [5.433, 0.592, 22.618], [0.185, 0.905, 20.792], [5.432, 3.399, 22.556], [9.517, 10.031, 18.071], [8.936, 2.025, 21.086], [7.45, 3.218, 14.611], [9.445, 7.812, 13.885], [1.933, 0.592, 22.613], [3.482, 8.879, 18.342], [1.628, 9.925, 18.338], [5.436, 8.652, 22.564], [5.436, 7.276, 21.095], [10.117, 7.71, 11.31], [3.066, 1.248, 14.767], [3.686, 9.94, 22.19], [1.918, 7.36, 18.928], [0.187, 9.942, 22.188], [7.701, 6.099, 12.375], [3.684, 0.906, 20.798], [8.935, 5.839, 22.616], [5.43, 5.838, 22.618], [7.189, 8.684, 20.613], [0.222, 2.904, 14.748], [0.185, 6.158, 20.796], [3.641, 2.819, 18.467], [5.566, 9.26, 18.262], [1.933, 5.838, 22.611], [3.684, 6.159, 20.796], [1.931, 3.399, 22.551], [7.184, 6.16, 20.803], [3.172, 6.138, 15.313], [3.678, 3.428, 20.601], [0.182, 4.688, 22.18], [8.779, 4.599, 18.214], [0.184, 8.679, 20.61], [0.546, 7.351, 16.681], [10.172, 6.121, 15.195], [3.681, 4.689, 22.182], [5.434, 2.024, 21.089], [8.904, 1.971, 18.924], [7.065, 2.826, 16.483], [7.186, 9.942, 22.194], [5.536, 2.355, 18.995], [1.934, 2.024, 21.082], [7.368, 3.164, 18.357], [1.938, 8.65, 22.56], [8.934, 3.4, 22.554], [0.18, 3.43, 20.597], [2.206, 6.065, 17.085], [4.998, 5.392, 16.008], [0.221, 1.143, 18.179], [0.514, 1.859, 16.425], [7.183, 3.433, 20.603], [7.185, 0.91, 20.804], [8.936, 8.651, 22.568], [8.367, 6.609, 15.996], [7.732, 9.347, 15.614], [7.183, 4.689, 22.187], [7.887, 6.189, 17.839], [0.151, 8.471, 18.391], [8.932, 7.452, 18.981], [8.94, 0.593, 22.615], [5.953, 9.128, 16.297], [3.41, 4.523, 17.565], [6.555, 5.13, 14.742], [3.966, 7.162, 17.532], [5.6, 7.422, 15.292], [3.694, 8.682, 20.608], [6.149, 5.228, 17.756], [8.936, 7.278, 21.096], [3.668, 7.925, 14.927], [7.39, 9.872, 19.097], [4.92, 0.798, 9.834], [3.538, 9.397, 16.241], [1.454, 8.756, 12.937], [2.299, 5.256, 13.518], [8.936, 1.779, 14.755], [0.856, 4.794, 16.095], [8.608, 8.732, 11.849], [10.446, 7.092, 9.704], [7.34, 7.044, 14.169], [5.421, 0.339, 15.501], [2.111, 3.49, 14.013], [8.113, 0.095, 14.091]]}, "structure_after_r2SCAN": {"cell_angstrom": [10.5, 10.5, 28.0], "elements": "O O O O O Si O Si O O O O Si O Si O Si O Si O O O O Si O Si Si Si O Si O O O Si O Si Si O Si Si O O Si O O Si O Si O O O O O O O Si Si O O O O Si O O O O O O Si O O Si O Hf O O O O Hf Hf O O Hf O O Hf O O Hf O Hf O O O O O Hf O Hf O O O O O O O Hf O O O Hf Hf Hf O O Hf O Hf Hf O O O Hf Hf Hf O O O O O O Hf Hf Hf O O Hf O O O O O O Hf Li Li Li O O Li O O Li Li Sc O O Sc", "tags": "00010111010101100110000000010110111000000010110111001100010111111011110112222121121122112121222212112222122121122112121222111122211211121111121211111111111111", "positions_angstrom": [[1.98, 3.914, 8.142], [7.871, 2.614, 8.259], [5.545, 5.747, 6.764], [5.616, 8.495, 10.702], [4.013, 0.08, 6.183], [4.049, 0.446, 15.764], [3.608, 4.758, 10.662], [2.906, 6.133, 10.185], [9.98, 6.447, 5.382], [6.896, 3.592, 12.313], [4.756, 4.007, 8.531], [5.604, 0.442, 11.546], [0.583, 4.335, 8.871], [6.938, 8.994, 12.913], [2.812, 8.718, 11.978], [0.914, 9.46, 9.121], [7.845, 2.907, 6.644], [0.077, 2.375, 12.645], [1.882, 0.086, 9.771], [8.814, 4.104, 6.123], [8.344, 1.584, 5.809], [6.611, 7.559, 8.441], [1.002, 4.284, 5.728], [5.262, 9.753, 6.8], [1.362, 9.98, 6.607], [8.335, 0.04, 6.331], [10.143, 5.045, 6.222], [10.093, 1.215, 11.682], [5.351, 8.254, 6.176], [3.626, 2.716, 14.128], [0.912, 1.004, 10.63], [2.798, 0.661, 8.435], [8.809, 1.645, 10.657], [5.641, 9.402, 12.079], [6.847, 1.542, 13.378], [9.176, 7.733, 6.02], [5.084, 4.227, 6.962], [10.095, 8.07, 7.317], [2.203, 3.553, 6.554], [0.196, 9.522, 7.672], [6.27, 3.27, 6.394], [4.989, 9.603, 8.387], [5.87, 2.082, 12.152], [9.394, 0.018, 7.586], [9.475, 10.413, 12.398], [4.997, 4.105, 10.105], [2.123, 1.965, 6.249], [0.263, 7.646, 12.738], [4.204, 8.96, 12.807], [9.343, 4.344, 14.48], [6.756, 10.362, 6.671], [8.835, 9.25, 5.402], [2.783, 7.195, 11.381], [0.886, 6.276, 13.378], [10.26, 2.956, 9.044], [2.582, 0.539, 6.836], [6.294, 7.138, 6.893], [2.922, 9.794, 10.726], [7.734, 7.048, 6.212], [4.609, 3.518, 15.128], [8.488, 4.299, 10.336], [7.368, 4.89, 11.427], [6.109, 5.219, 10.431], [3.876, 1.201, 17.147], [5.477, 2.601, 10.507], [10.331, 5.324, 7.824], [1.331, 5.598, 9.799], [3.931, 7.045, 9.141], [8.74, 2.861, 9.629], [4.424, 2.551, 12.723], [3.7, 4.014, 6.145], [5.225, 8.112, 9.22], [2.07, 2.1, 18.854], [2.15, 7.202, 20.916], [5.647, 0.519, 22.444], [0.399, 0.833, 20.618], [5.646, 3.326, 22.382], [9.715, 9.994, 17.93], [9.15, 1.952, 20.912], [7.574, 3.23, 14.493], [9.516, 7.808, 13.802], [2.147, 0.52, 22.439], [3.654, 8.804, 18.206], [1.837, 9.872, 18.19], [5.651, 8.579, 22.39], [5.651, 7.203, 20.921], [10.218, 7.738, 11.254], [3.24, 1.18, 14.588], [3.9, 9.868, 22.016], [2.11, 7.295, 18.759], [0.401, 9.87, 22.014], [7.777, 6.16, 12.258], [3.899, 0.834, 20.624], [9.15, 5.767, 22.442], [5.645, 5.766, 22.444], [7.404, 8.611, 20.439], [0.324, 2.912, 14.653], [0.399, 6.086, 20.622], [3.85, 2.78, 18.299], [5.735, 9.177, 18.138], [2.148, 5.766, 22.437], [3.899, 6.086, 20.622], [2.146, 3.326, 22.377], [7.399, 6.087, 20.629], [3.296, 6.125, 15.194], [3.893, 3.356, 20.427], [0.397, 4.615, 22.006], [8.922, 4.579, 18.072], [0.399, 8.606, 20.436], [0.698, 7.321, 16.532], [10.26, 6.127, 15.107], [3.895, 4.616, 22.008], [5.648, 1.952, 20.915], [9.11, 1.926, 18.742], [7.174, 2.811, 16.343], [7.401, 9.869, 22.02], [5.739, 2.282, 18.827], [2.148, 1.951, 20.908], [7.56, 3.098, 18.212], [2.153, 8.577, 22.385], [9.148, 3.328, 22.38], [0.394, 3.357, 20.423], [2.336, 6.017, 16.963], [5.117, 5.38, 15.913], [0.435, 1.101, 18.037], [0.694, 1.828, 16.284], [7.397, 3.36, 20.429], [7.4, 0.837, 20.63], [9.151, 8.578, 22.394], [8.46, 6.589, 15.926], [7.866, 9.271, 15.53], [7.398, 4.617, 22.013], [7.995, 6.158, 17.763], [0.332, 8.439, 18.241], [9.147, 7.394, 18.822], [9.154, 0.52, 22.441], [6.077, 9.072, 16.172], [3.55, 4.483, 17.409], [6.675, 5.12, 14.636], [4.14, 7.092, 17.354], [5.705, 7.391, 15.142], [3.908, 8.61, 20.434], [6.271, 5.185, 17.651], [9.151, 7.206, 20.922], [3.809, 7.899, 14.804], [7.604, 9.807, 18.929], [4.935, 0.812, 9.81], [3.726, 9.36, 16.099], [1.514, 8.786, 12.91], [2.378, 5.277, 13.794], [9.051, 1.762, 14.686], [0.982, 4.77, 15.926], [8.682, 8.71, 11.826], [10.476, 7.057, 9.677], [7.439, 7.028, 14.095], [5.606, 0.287, 15.332], [2.21, 3.428, 13.91], [8.21, 0.084, 14.05]]}, "run_times": ["melt and quench of 2 cells with the learned potential PET-MAD, 64 runs (158 atoms): 2,094 to 6,253 s each on 4 vCPUs (AMD EPYC, Intel Xeon).", "r²SCAN relaxation, 127 runs (158 atoms): 86 to 1,004 s each on 16 vCPUs (AMD EPYC, Intel Xeon).", "HSE06 single point, 4 runs (158 atoms): 359 to 595 s each on 16 vCPUs (AMD EPYC, Intel Xeon)."]}